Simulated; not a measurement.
{"formula": "RhAsP", "space_group": "P2_1/c", "property": "band gap under pressure", "method": {"name": "r²SCAN, from cells of slightly less and more volume with the shape and atoms relaxed, at 0 K", "program": "dft", "known_error": "In our tests of r²SCAN on nine mostly stiff crystals without moments, the gap's dE/d ln V was on average 1.0 eV from the measured one and its dE/dP 7 meV per GPa, though a soft crystal's error per GPa can be many times that."}, "caution": "Some of these results are doubtful; see the notes after them.", "values": {"gap_slope_with_pressure_meV_per_GPa": 4.8, "gap_slope_with_log_volume_eV": -0.76, "least_direct_gap_slope_with_log_volume_eV": -0.34, "hydrostatic_bulk_modulus_GPa": 160}, "structure": {"cell": {"a": 5.92, "b": 5.962, "c": 6.033, "beta": 113.78}, "sites": [["Rh", "4e", 0.2382, 0.0067, 0.2139], ["As", "4e", 0.1673, 0.6243, 0.3114], ["P", "4e", 0.3435, 0.1254, 0.6265]], "relaxed_in": "r²SCAN", "starting_structure": "a guess, made by putting other elements into another crystal's structure, and relaxing or resizing it with learned potentials"}, "ground_state": {"method": "r²SCAN", "program": "dft", "energy_above_hull_meV_per_atom": 43, "band_gap_eV": 0.23, "magnetic_order": "none"}, "notes_on_the_results": {"notes": ["With 1% less and more volume (steps of 0.01 in ln V), and the shape and atoms relaxed, the pressure changes by +1.64 and −1.56 GPa, which is a bulk modulus of 160 GPa. Each 1% of volume changes a by 0.34%, b by 0.29% and c by 0.30%, and the angles too.", "The r²SCAN gap changes by +8 meV when squeezed and by −8 meV when stretched, so dE/d ln V is −0.76 eV and dE/dP is 4.8 meV per GPa.", "The least direct gap changes by +3 meV when squeezed and by −4 meV when stretched, so its dE/d ln V is −0.34 eV and its dE/dP is 2.1 meV per GPa.", "A slope of under 1 eV in the volume is within the method's error, so even its sign is unsure.", "The remaining notes are on the crystal's structure and ground state.", "Another structure of this formula, one from Alexandria in space group P2_1, lies 31 meV per atom below the crystal.", "In r²SCAN, a gap as narrow as this crystal's is often half the real one, or less."]}, "run_times": {"this_property": ["r²SCAN relaxation in a fixed cell, 7 runs (12 atoms, 192 k-points): from 8 s (1 step) to 41 s (5 steps) on 16 vCPUs, summing to 2.1 min.", "r²SCAN single point with band energies, 3 runs (12 atoms, 120 k-points): from 11 s (bands at 202 k-points) to 15 s (bands at 201 k-points) on 16 vCPUs (AMD EPYC), summing to 39 s.", "Together these used 44 vCPU-minutes."]}}